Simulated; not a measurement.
{"material": "amorphous As₄₇Se₅₃", "nominal_atomic_percent": {"As": 47.0, "Se": 53.0}, "how_its_cells_were_made": "A learned potential (a NEP) cooled 6 melts of about 100 atoms (starting temperature 1200 K) at 0.7 K/ps, under 0.3 GPa, and another, PET-MAD, annealed them. VASP, in r²SCAN+rVV10 without spin, then relaxed each glass's atoms and volume at 0 K. The melts were cooled under a load, which was chosen to bring six trial glasses near their measured densities. So fast a quench leaves more disorder than a real glass has, and the composition may really crystallise or unmix.", "cell": "Number 6 of 6. One cell's values scatter about the glass's.", "atoms_in_the_cell": {"As": 48, "Se": 54}, "structure": {"method": "A learned potential's quench, last relaxed in r²SCAN+rVV10 by our DFT code.", "cubic_cell_side_angstrom": 14.35, "positions_angstrom": {"As": [[6.51, 1.26, 1.74], [5.64, 7.75, 1.31], [9.16, 4.78, 13.22], [11.99, 8.91, 3.47], [6.19, 6.59, 11.92], [1.0, 13.99, 1.62], [9.51, 13.49, 12.45], [13.4, 11.99, 3.79], [8.01, 5.5, 8.46], [3.19, 4.21, 11.12], [10.61, 3.6, 4.17], [2.08, 7.15, 4.74], [9.45, 7.38, 7.68], [7.02, 11.39, 5.47], [11.81, 8.37, 9.28], [12.8, 12.53, 14.16], [4.83, 7.24, 9.9], [11.09, 4.06, 9.0], [12.45, 11.53, 10.09], [5.76, 13.75, 9.34], [8.7, 9.44, 0.04], [5.85, 0.32, 5.32], [2.81, 0.72, 10.42], [8.95, 3.33, 0.89], [0.4, 4.38, 13.49], [11.97, 7.24, 12.7], [8.08, 0.58, 6.51], [6.83, 7.56, 5.65], [2.88, 0.82, 2.75], [9.25, 6.92, 5.22], [11.98, 0.41, 3.08], [12.39, 5.71, 1.98], [12.8, 13.88, 5.31], [12.37, 1.99, 8.54], [3.83, 9.8, 13.53], [11.22, 2.09, 11.99], [4.5, 9.6, 7.46], [0.86, 10.2, 1.71], [0.55, 13.67, 8.78], [6.58, 11.47, 12.22], [2.24, 10.32, 6.69], [3.04, 3.68, 4.66], [2.71, 7.08, 7.13], [1.92, 4.81, 7.68], [14.25, 5.26, 9.07], [1.16, 0.64, 13.66], [2.55, 12.05, 1.59], [2.01, 13.98, 6.82]], "Se": [[11.18, 0.57, 10.07], [10.42, 7.15, 10.9], [10.6, 10.43, 8.99], [6.08, 2.28, 3.89], [6.57, 3.39, 0.64], [4.01, 5.84, 4.03], [0.35, 5.81, 1.16], [6.47, 12.97, 3.75], [4.36, 0.59, 0.87], [12.53, 5.21, 7.41], [13.39, 9.45, 10.85], [13.93, 2.3, 0.1], [14.15, 2.94, 9.91], [5.61, 4.33, 11.24], [7.51, 12.23, 10.15], [2.75, 3.9, 13.51], [2.28, 8.59, 0.61], [13.94, 10.39, 14.03], [5.1, 11.87, 6.85], [10.69, 0.66, 13.88], [14.01, 13.65, 12.36], [4.34, 9.6, 9.9], [10.98, 8.52, 0.11], [6.32, 5.47, 6.71], [10.95, 11.56, 12.91], [7.64, 12.95, 13.86], [2.4, 12.73, 10.03], [0.41, 0.92, 5.49], [13.0, 10.14, 5.26], [5.64, 10.13, 0.8], [3.29, 1.31, 8.02], [5.01, 0.59, 11.34], [9.21, 4.93, 2.69], [7.95, 7.32, 0.88], [8.99, 2.96, 11.61], [7.22, 1.18, 8.68], [9.29, 3.71, 7.48], [0.88, 4.33, 5.57], [2.97, 9.42, 4.52], [7.51, 8.81, 7.61], [8.12, 9.57, 12.05], [9.68, 9.07, 4.31], [2.12, 3.08, 2.53], [8.76, 12.64, 6.61], [0.95, 8.6, 7.7], [11.56, 4.91, 13.37], [2.67, 6.54, 10.75], [13.72, 11.79, 7.97], [12.77, 6.79, 4.17], [11.18, 12.49, 2.87], [4.62, 6.71, 13.73], [2.92, 11.98, 13.6], [12.64, 3.49, 2.85], [9.87, 1.33, 3.79]]}}, "density": {"method": "The volume that VASP's r²SCAN+rVV10 gave after the learned potential's quench.", "known_error": "It was about 4% under the measured density in 32 chalcogenide glasses and films.", "g_per_cm3": 4.42}, "thermal_conductivity": {"method": "Calculated by the harmonic theory of Allen and Feldman, in r²SCAN+rVV10 without spin, by our plane-wave PAW DFT code. That relaxed the cell's atoms again at its volume, to 0.003 eV/Å, and found its force constants by perturbation theory, at 300 eV and Γ. They were interpolated to 4×4×4 wavevectors, with the long-ranged forces of the Born charges. A mode's diffusivity sums its couplings to the others by the heat flux, and we gave that sum's delta function a Gaussian's standard deviation of 0.38 meV, which is four spacings of the lower half of the modes. The modes have Bose–Einstein statistics, and the structure is frozen at every temperature. Anharmonicity, the long free paths of sound waves, any electrons' heat and a film's interfaces are left out.", "known_error": "It usually reads low, and it failed its check on changes. For about 35 chalcogenide glasses and films at room temperature, it gave a median of about 0.75 of the measured value, and 0.6 to 1.15 for eight in ten. Most bulk selenides read about 0.7, as did Ge₂Sb₂Te₅, the best-measured film, while one laboratory's films and two Te-rich glasses mostly read high. It followed the changes among bulk Ge–Ga–Se glasses, but among like tellurides it did worse than assuming none. Other temperatures are unchecked, and many such glasses soften or crystallise below 600 K.", "cautions": ["Some of these results are doubtful; see the notes after them."], "at_300_k_w_per_m_k": 0.156, "along_x_y_and_z_at_300_k_w_per_m_k": [0.161, 0.183, 0.126], "by_temperature_w_per_m_k": {"100 K": 0.14, "150 K": 0.149, "200 K": 0.153, "250 K": 0.155, "300 K": 0.156, "400 K": 0.158, "500 K": 0.158, "600 K": 0.159}, "notes_on_the_results": {"cautions": ["In this cell, some interpolated modes away from Γ are imaginary, and are left out."]}}, "dielectric_response": {"method": "Perturbation theory in r²SCAN+rVV10 by our DFT code, on one shifted k-point, with the ions' part from the harmonic modes at Γ. One soft mode can dominate that part in a cell.", "known_error": "These weren't checked against measurements, and defect levels in a quenched cell's gap can inflate them. In 99 chalcogenide cells the electronic constant was a median 6% above that of a method in VASP, and the static one 9%.", "electronic_dielectric_constant": 8.23, "static_dielectric_constant": 11.0, "mean_born_charges_e": {"As": 1.35, "Se": -1.2}}, "run_times": ["r²SCAN+rVV10 relaxation, perturbation theory with a field and Allen–Feldman sums in our DFT code (102 atoms): 812 s on 16 vCPUs (AMD EPYC)."]}